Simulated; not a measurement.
{"formula": "YFe3Ge2", "space_group": "C2/m", "property": "relaxed structure and formation energy", "method": {"name": "r²SCAN", "program": "dft", "known_error": "On magnetic metals in our tests, it missed measured formation enthalpies by 0.08 eV per atom and volumes by 2% on average. Its competing phases and elements may have used any of our builds. Put on one zero, their energies agreed within 0.13 meV per atom in nine of ten, but about one magnetic run in fifty ended in another state."}, "notes": ["The hull is built from a list of measured and predicted phases of these elements, in the same method. Most of those were relaxed by a learned potential and then loosely by DFT, which in a few left the potential's cell as it was.", "In our tests the cohesive energies of 22 transition metals missed by 0.4 eV per atom on average, and a compound carries its elements' errors in proportion.", "The states at the Fermi level are averaged over about 0.1 eV.", "A label such as Fe1 counts that element's sites, in the structure's order.", "The formation energy is relative to hcp Y (ferromagnetic in r²SCAN, unlike the real metal; the moments lower that metal by about 40 meV per Y atom), ferromagnetic bcc Fe and diamond Ge.", "r²SCAN puts the magnetic metals Cr, Fe and Co too low in energy beside many of their compounds, so one that has been made can seem unstable, most of all where that element is among its competing phases. In our tests, the formation energies of CoSb, Co₂P, Zr₂Co, HfCo₂, FeGe, FeSi and Cr₃Si lay about 0.1 to 0.2 eV per atom above measured ones, but those of Pt's alloys with Cr or Fe (CrPt₃, FePt, FePt₃ and Fe₃Pt) lay about as far below.", "r²SCAN can give a metal moments that are too large, or that the real one lacks, and can choose the wrong order."], "values": {"formation_energy_eV_per_atom": -0.375, "energy_above_hull_meV_per_atom": 22, "cohesive_energy_eV_per_atom": 4.69, "band_gap_eV": 0.0, "states_at_fermi_level_per_eV_per_atom": 0.36, "unenhanced_sommerfeld_coefficient_mJ_per_K2_per_mol_of_atoms": 0.85, "density_g_per_cm3": 6.98, "volume_Å3_per_atom": 15.93, "magnetic_order": "ferromagnetic", "kind_of_order_is_decided_in_this_method": true, "net_moment_μB_per_formula_unit": 7.49, "dimensions_of_bonding": 3, "is_polar": false, "nearest_neighbours_Å": {"Fe–Ge": 2.33, "Y–Ge": 2.94}, "neighbours": {"Y": "7 Ge at 2.94 to 3.08 Å, 8 Fe at 3.31 to 3.59 Å and 3 Y (2 at 3.75 and 1 at 3.84 Å)", "Fe1": "4 Ge (1 at 2.47, 2 at 2.52 and 1 at 2.86 Å), 7 Fe at 2.50 to 2.84 Å and 2 Y at 3.31 and 3.35 Å", "Fe2": "4 Ge (1 at 2.44, 1 at 2.55 and 2 at 2.68 Å), 5 Fe (1 at 2.45, 2 at 2.56 and 2 at 2.70 Å) and 1 Y at 3.33 Å [1 more Fe at 3.27 Å]", "Fe3": "3 Ge (1 at 2.33 and 2 at 2.43 Å), 6 Fe (4 at 2.41 to 2.50 and 2 at 2.84 Å) and 1 Y at 3.35 Å [1 more Fe at 3.27 Å]", "Ge1": "7 Fe at 2.43 to 2.86 Å and 3 Y (2 at 2.94 and 1 at 3.08 Å)", "Ge2": "4 Fe (1 at 2.33, 1 at 2.44 and 2 at 2.52 Å), 1 Ge at 2.41 Å and 4 Y (2 at 2.99 and 2 at 3.07 Å)"}, "lowest_mixture_of_other_formulas": [{"formula": "YFe2Ge2", "space_group": "I4/mmm", "share_of_atoms": 0.714, "formation_energy_eV_per_atom": -0.473, "structure_is_from": "the Materials Project"}, {"formula": "Fe9Ge", "space_group": "C2/m", "share_of_atoms": 0.238, "formation_energy_eV_per_atom": -0.05, "structure_is_by_analogy": true}, {"formula": "YGe", "space_group": "Cmcm", "share_of_atoms": 0.048, "formation_energy_eV_per_atom": -0.977, "structure_is_from": "the Materials Project"}], "energy_above_that_mixture_meV_per_atom": 22}, "structure": {"cell": {"a": 13.495, "b": 4.022, "c": 7.773, "beta": 115.02}, "sites": [["Y", "4i", 0.1542, 0, 0.0669], ["Fe", "4i", 0.0386, 0, 0.3728], ["Fe", "4i", 0.3137, 0, 0.5309], ["Fe", "4i", 0.4227, 0, 0.3471], ["Ge", "4i", 0.1871, 0, 0.6978], ["Ge", "4i", 0.4759, 0, 0.832]], "relaxed_in": "r²SCAN", "before_relaxation": {"source": "a calculated one from the Alexandria database", "space_group": "C2/m", "cell": {"a": 13.528, "b": 4.043, "c": 7.688, "beta": 115.36}, "sites": [["Y", "4i", 0.1529, 0, 0.0652], ["Fe", "4i", 0.0382, 0, 0.3725], ["Fe", "4i", 0.3103, 0, 0.5264], ["Fe", "4i", 0.4212, 0, 0.3487], ["Ge", "4i", 0.1869, 0, 0.6987], ["Ge", "4i", 0.474, 0, 0.8262]]}}, "notes_on_the_results": {"notes": ["DFT reaches this structure both by itself and after a learned potential has taken the relaxation's first steps. No distortion of lower symmetry was looked for, except any that an order of spins or orbitals brings, so the crystal may be unstable against one.", "Another structure of this formula, one from OQMD in space group P6_3/mmc, lies 4 meV per atom below the crystal, which counts as a tie, and has nearly the same volume."]}, "run_times": {"relaxation_and_ground_state": ["The learned potential PET-OMat, first guess at the structure, which DFT may not use (12 atoms): 10 s on 4 vCPUs (AMD EPYC).", "r²SCAN single point, 3 runs (12 atoms): from 22 s (240 k-points, light settings) to 31 s (60 k-points, spin-polarised) on 4 vCPUs (Intel Xeon), summing to 82 s.", "r²SCAN single point, 41 runs (spin-polarised): from 8 s (12 atoms, 240 k-points, light settings) to 94 s (12 atoms, 576 k-points) on 16 vCPUs, summing to 29 min.", "r²SCAN relaxation, 9 runs (spin-polarised): from 22 s (12 atoms, 200 k-points, 2 steps) to 3.0 min (24 atoms, 112 k-points, 9 steps) on 16 vCPUs, summing to 11 min.", "r²SCAN single point with band energies (12 atoms, 576 k-points, bands at 386 k-points, spin-polarised): 77 s on 16 vCPUs (Intel Xeon).", "Together these used 11 vCPU-hours."]}}